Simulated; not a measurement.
{"property": "binding energies and charge levels of a defect pair", "host": "hafnon, HfSiO₄", "formula": "HfSiO4", "space_group": "I4_1/amd", "defect": "N on a site of O next to an interstitial H", "symbol": "N_O–H_i", "method": "The defects' values and the gaps are calculated by DFT, and not measured. The main ones are the hybrid HSE06's, with PBE0's and r²SCAN's beside them where those were obtained. The program is the DFT code, a plane-wave PAW code, at 420 eV, with one mean-value k-point in each supercell. In every functional the cell is held at r²SCAN's lattice, and the host's sites and the distances between them are r²SCAN's. At each charge r²SCAN relaxed many starts in the small cell (sites, bonds made or broken, spins and random moves), and the best of those in the main cell. HSE06 then relaxed the best few at the charges that might be stable, with further starts where a carrier might settle on one atom. PBE0, whose gap is wider, relaxed HSE06's lowest states again. Charged cells have Kumagai and Oba's correction (Phys. Rev. B 89, 195205), by our own code, with the static permittivity. Band edges are the perfect crystal's in the same functional, a hybrid's from a coarse mesh plus r²SCAN's change to a fine one, and they aren't shifted to the measured gap. As a check of the size, r²SCAN's lowest structures were relaxed again in the large cell. There is no spin–orbit coupling, dispersion term or vibrational energy. Each run's spin is collinear and fixed. Open shells with no net spin were tried only on dangling bonds in a covalent crystal, or where some moments had turned over by themselves. Holes on separate anions were mostly tried only with parallel spins, so their net spin is undecided.", "known_error": "Against 60 measured levels of pairs, most of them in Si and none a deep one in an oxide, this method's HSE06 missed by 0.09 eV on average and by at most 0.42, so close levels or spins may be in the wrong order, and 14 of the 60 came out metastable or at or beyond a band's edge. Against 18 measured binding energies HSE06 missed by 0.21 eV on average and by at most 0.74, nearly always binding too strongly. Other functionals' values weren't checked against measurements. Levels in wide-gap oxides and nitrides are probably less sure, since they move with the share of exact exchange. The large cell moved about 95% of r²SCAN's levels and bindings by 0.09 eV or less, though it tends to move a layered host's further. Searching 61 defects again, with three times the random moves, found a lower state in HSE06 for 5 of them, by 0.2 to 0.5 eV, and at 7 of 183 stable charges.", "definitions": "The two parts are nearest neighbours of their kinds of site, and an interstitial lies beside its partner or on an atom beside it. A binding energy is the separate parts' energy less the pair's, so it's positive where they attract. At a fixed charge the parts share it in the cheapest way that their counted states allow, which may leave a hole (h⁺) or an electron (e⁻) to the crystal. At a given Fermi level each has its own stable charge, and electrons come and go at that level. A neutral defect is the lowest of its neutral state and its charged ones with their carriers given to the crystal, at the band's edge or self-trapped. Each charge has the lowest sites, shape and spin that were found for it, so a level may join states on unlike sites. Levels are thermodynamic. Stable charges, structures and unlabelled values are HSE06's. A level at or just beyond an edge is of a localised state, and may lie inside the real gap, above all where HSE06's is too narrow. Another functional's values are for the same charges, from its own valence band, and may lie outside its own gap. They're left out where no such state was obtained in it, or its lowest isn't counted. A state isn't counted if a carrier has over 30% of its weight spread on the far half of the atoms, so shallow, hydrogen-like levels are missing, and such a donor or acceptor shows as charged across the gap. Nor is one in which the host breaks down at an extreme charge, by joining its anions with more holes than the parts bring or by further atoms leaving their sites, though most that have a milder charge's shape do count, as do most pairs with v_O at +2. Such states weren't searched in full. A state's energy is its cell's less the perfect cell's, with its electrons exchanged at the valence band's top and no reservoir for its atoms. Its nearest atoms are in Å from its middle. An atom's moment is the spin in its share of the cell, which can be a neighbour's dangling bond's. A small v is a vacancy.", "notes_with_values_in_HSE06_unless_they_name_another_method": ["Some of these results are doubtful; see the notes after them."], "band_gap_eV": {"HSE06": 7.24, "PBE0": 8.02, "r2SCAN": 6.0}, "binding_energies": {"at_fixed_charge": [{"reaction": "N_O(+5) + H_i(+1) → N_O–H_i(+6)", "doubt": "Undecided, since in HSE06 it would move by -0.5 eV with the rearranged states that aren't counted.", "binding_eV": {"HSE06": -1.07, "PBE0": -1.07}}, {"reaction": "N_O(+1) + H_i(+1) → N_O–H_i(+2)", "binding_eV": {"HSE06": 0.45, "PBE0": 0.45, "r2SCAN": 0.27, "r2SCAN_in_the_large_cell": 0.28}}, {"reaction": "N_O(-1) + H_i(+1) → N_O–H_i(0)", "binding_eV": {"HSE06": 2.1, "PBE0": 2.11, "r2SCAN": 2.08, "r2SCAN_in_the_large_cell": 2.09}}, {"reaction": "N_O(-1) + H_i(-1) → N_O–H_i(-2)", "binding_eV": {"HSE06": -0.48, "PBE0": -0.48, "r2SCAN": -0.47, "r2SCAN_in_the_large_cell": -0.48}}], "by_fermi_level_in_HSE06": [{"fermi_level": "the valence band's top", "reaction": "N_O(+5) + H_i(+1) → N_O–H_i(+6)", "doubt": "Undecided, since in HSE06 it would move by -0.5 eV with the rearranged states that aren't counted.", "binding_eV": {"HSE06": -1.07}}, {"fermi_level": "mid-gap", "reaction": "N_O(-1) + H_i(+1) → N_O–H_i(0)", "binding_eV": {"HSE06": 2.1}}, {"fermi_level": "the conduction band's bottom", "reaction": "N_O(-1) + H_i(-1) → N_O–H_i(-2)", "binding_eV": {"HSE06": -0.48}}], "between_neutral_defects_in_HSE06": {"binding_eV": {"HSE06": 5.6}, "with_their_carriers_in_the_crystal": []}}, "stable_charges_in_HSE06": [6, 2, 0, -2], "charge_transition_levels": [{"transition": "(+6/+2)", "above_valence_band_eV": {"HSE06": 0.61, "PBE0": 0.99}, "below_conduction_band_in_HSE06_eV": 6.63}, {"transition": "(+2/0)", "above_valence_band_eV": {"HSE06": 1.17, "PBE0": 1.55, "r2SCAN": 0.27, "r2SCAN_in_the_large_cell": 0.27}, "below_conduction_band_in_HSE06_eV": 6.07}, {"transition": "(0/-2)", "above_valence_band_eV": {"HSE06": 6.03, "PBE0": 6.43, "r2SCAN": 5.13, "r2SCAN_in_the_large_cell": 5.14}, "below_conduction_band_in_HSE06_eV": 1.21}], "levels_of_metastable_charges_between": [{"transition": "(+6/+5)", "above_valence_band_eV": {"HSE06": 0.93}, "below_conduction_band_in_HSE06_eV": 6.31}, {"transition": "(+5/+4)", "above_valence_band_eV": {"HSE06": 0.46}, "below_conduction_band_in_HSE06_eV": 6.78}, {"transition": "(+4/+3)", "above_valence_band_eV": {"HSE06": 0.88}, "below_conduction_band_in_HSE06_eV": 6.36}, {"transition": "(+3/+2)", "above_valence_band_eV": {"HSE06": 0.16, "r2SCAN": -0.62}, "below_conduction_band_in_HSE06_eV": 7.08}, {"transition": "(+2/+1)", "above_valence_band_eV": {"HSE06": 1.2, "PBE0": 1.58, "r2SCAN": 0.09, "r2SCAN_in_the_large_cell": 0.09}, "below_conduction_band_in_HSE06_eV": 6.04}, {"transition": "(+1/0)", "above_valence_band_eV": {"HSE06": 1.14, "PBE0": 1.53, "r2SCAN": 0.45, "r2SCAN_in_the_large_cell": 0.45}, "below_conduction_band_in_HSE06_eV": 6.1}, {"transition": "(0/-1)", "above_valence_band_eV": {"HSE06": 7.19}, "below_conduction_band_in_HSE06_eV": 0.05}, {"transition": "(-1/-2)", "above_valence_band_eV": {"HSE06": 4.88}, "below_conduction_band_in_HSE06_eV": 2.36}], "parts_alone": {"N_O": {"stable_charges_in_HSE06": [5, 2, 1, 0, -1], "charge_transition_levels": [{"transition": "(+5/+2)", "above_valence_band_eV": {"HSE06": 0.94, "PBE0": 1.32}, "below_conduction_band_in_HSE06_eV": 6.3}, {"transition": "(+2/+1)", "above_valence_band_eV": {"HSE06": 1.12, "PBE0": 1.51, "r2SCAN": 0.16, "r2SCAN_in_the_large_cell": 0.14}, "below_conduction_band_in_HSE06_eV": 6.12}, {"transition": "(+1/0)", "above_valence_band_eV": {"HSE06": 1.39, "PBE0": 1.77, "r2SCAN": 0.56, "r2SCAN_in_the_large_cell": 0.55}, "below_conduction_band_in_HSE06_eV": 5.85}, {"transition": "(0/-1)", "above_valence_band_eV": {"HSE06": 2.6, "PBE0": 3.0, "r2SCAN": 1.8, "r2SCAN_in_the_large_cell": 1.8}, "below_conduction_band_in_HSE06_eV": 4.64}], "levels_of_metastable_charges_between": [{"transition": "(+5/+4)", "above_valence_band_eV": {"HSE06": 0.95, "PBE0": 1.32}, "below_conduction_band_in_HSE06_eV": 6.29}, {"transition": "(+4/+3)", "above_valence_band_eV": {"HSE06": 1.27, "PBE0": 1.65, "r2SCAN": 0.28, "r2SCAN_in_the_large_cell": 0.29}, "below_conduction_band_in_HSE06_eV": 5.97}, {"transition": "(+3/+2)", "above_valence_band_eV": {"HSE06": 0.61, "PBE0": 1.0, "r2SCAN": -0.26, "r2SCAN_in_the_large_cell": -0.26}, "below_conduction_band_in_HSE06_eV": 6.63}]}, "H_i": {"stable_charges_in_HSE06": [1, -1], "charge_transition_levels": [{"transition": "(+1/-1)", "above_valence_band_eV": {"HSE06": 4.74, "PBE0": 5.14, "r2SCAN": 3.86, "r2SCAN_in_the_large_cell": 3.86}, "below_conduction_band_in_HSE06_eV": 2.5}], "levels_of_metastable_charges_between": [{"transition": "(+1/0)", "above_valence_band_eV": {"HSE06": 6.1, "r2SCAN": 5.11}, "below_conduction_band_in_HSE06_eV": 1.14}, {"transition": "(0/-1)", "above_valence_band_eV": {"HSE06": 3.39, "r2SCAN": 2.61}, "below_conduction_band_in_HSE06_eV": 3.86}]}}, "states": [{"method": "HSE06", "charge": 6, "stable_for_fermi_levels_eV": [0.0, 0.61], "net_spin_μB": 0, "structure": "One N lies between the sites, with 2 O at 1.20 to 1.31 Å. One H lies between the sites, with 1 O at 0.98 Å. A 3-fold site of O is empty, 1.82 Å from the N and 3.83 Å from the H. Those two atoms are 3.03 Å apart. Of the host's other atoms, these have drawn together: Si–O from 3.30 to 1.68 Å and Si–O from 3.30 to 1.74 Å. Of the host's other atoms, these have drawn apart: Si–O from 1.62 to 2.60 Å, O–Hf from 2.26 to 3.29 Å, O–Hf from 2.26 to 2.97 Å and O–Hf from 2.26 to 3.15 Å.", "energy_eV": {"HSE06": 163.404}, "of_which_Kumagai_Oba_correction_eV": 4.51, "nearest_atoms": ["N 0.36 0.50 0.87", "H -0.58 0.80 -1.99", "O -0.53 1.73 -1.65", "O 1.23 0.49 0.03", "O 0.23 1.68 1.41", "O -1.73 -0.05 -3.22", "Si -1.96 1.98 -0.73", "O 1.43 -0.06 -2.59", "O -0.60 -1.29 -1.03", "Hf -2.06 -1.34 0.74", "O 2.65 -1.37 1.19", "Hf 1.58 -1.53 -0.90", "Si -1.80 -1.33 -2.20", "O -2.05 0.77 0.31", "Si 2.17 -1.37 2.71", "Hf 1.55 2.14 -2.41", "O 0.21 2.00 -4.14", "O 1.32 -0.09 3.24", "Hf -1.96 1.99 -3.88", "Si 1.63 2.81 1.14", "O 1.27 -2.57 3.25", "O -3.02 2.04 -1.92", "O -1.81 -2.50 2.58", "O -1.83 -0.10 2.58", "O 1.38 -3.42 -0.34", "O 2.70 1.87 1.80"], "next_state_found": {"method": "HSE06", "higher_by_eV": {"HSE06": 0.36}, "net_spin_μB": 0, "structure": "One N lies between the sites, with 2 O at 1.20 to 1.33 Å. One H lies between the sites, with 1 O at 1.01 Å. A 3-fold site of O is empty, 1.81 Å from the N and 3.81 Å from the H. Those two atoms are 2.90 Å apart. Of the host's other atoms, these have drawn together: O–Si from 3.30 to 1.65 Å and O–Si from 3.30 to 1.73 Å. Of the host's other atoms, these have drawn apart: O–Hf from 2.26 to 3.34 Å, O–Si from 1.62 to 2.59 Å and O–Hf from 2.26 to 3.14 Å."}}, {"method": "HSE06", "charge": 5, "stable_for_fermi_levels_eV": null, "net_spin_μB": 1, "structure": "One H lies between the sites, with 1 O at 0.99 Å. One N lies between the sites, with 2 O at 1.35 to 1.38 Å. A 3-fold site of O is empty, 3.36 Å from the H and 1.62 Å from the N. Those two atoms are 4.50 Å apart. Of the host's other atoms, these have drawn together: Si–O from 3.30 to 1.68 Å. Its largest moments, in μB, are 0.71 on N and 0.13 on O.", "energy_eV": {"HSE06": 164.33}, "of_which_Kumagai_Oba_correction_eV": 3.323}, {"method": "HSE06", "charge": 4, "stable_for_fermi_levels_eV": null, "net_spin_μB": 0, "structure": "One N lies between the sites, with 1 H at 1.03 Å, 2 O at 1.41 to 1.42 Å and 1 Hf at 2.57 Å. One H lies between the sites, with 1 N at 1.03 Å and 4 O at 1.77 to 2.07 Å. A 3-fold site of O is empty, 1.34 Å from the N and 1.76 Å from the H. Those two atoms are 1.03 Å apart. Of the host's other atoms, these have drawn together: Si–O from 3.30 to 1.69 Å. Of the host's other atoms, these have drawn apart: O–Hf from 2.26 to 3.37 Å.", "energy_eV": {"HSE06": 164.793}, "of_which_Kumagai_Oba_correction_eV": 2.132}, {"method": "HSE06", "charge": 3, "stable_for_fermi_levels_eV": null, "net_spin_μB": 1, "structure": "One N lies 0.90 Å from a 3-fold site of O, with 1 O at 1.40 Å, 1 Si at 1.84 Å and 1 Hf at 2.20 Å. One H lies between the sites, with 1 O at 0.99 Å. Those two atoms are 2.29 Å apart. Its largest moments, in μB, are 0.77 on N.", "energy_eV": {"HSE06": 165.668}, "of_which_Kumagai_Oba_correction_eV": 1.224}, {"method": "HSE06", "charge": 2, "stable_for_fermi_levels_eV": [0.61, 1.17], "net_spin_μB": 0, "structure": "One N lies 0.91 Å from a 3-fold site of O, with 1 H at 1.03 Å, 1 O at 1.47 Å, 1 Si at 1.83 Å and 1 Hf at 2.21 Å. One H lies between the sites, with 1 N at 1.03 Å, 4 O at 1.92 to 2.17 Å and 1 Si at 2.28 Å. Those two atoms are 1.03 Å apart.", "energy_eV": {"HSE06": 165.829}, "of_which_Kumagai_Oba_correction_eV": 0.567, "nearest_atoms": ["N 0.11 0.44 -0.25", "H -0.11 -0.44 0.25", "O 1.16 -0.07 -1.15", "Si -1.52 0.92 -0.92", "O -0.36 -2.28 -0.34", "O 1.78 -1.07 1.09", "O -1.50 -1.06 1.79", "Hf 1.91 1.11 0.83", "Si -1.59 -2.31 0.74", "O -1.71 -0.26 -1.98", "O 1.77 2.26 -1.15", "Si 1.63 1.16 -2.30", "O -2.46 0.98 0.37", "O 0.50 1.01 2.56", "Hf 1.73 -2.41 -0.76", "O -1.50 2.19 -1.87"], "next_state_found": {"method": "HSE06", "higher_by_eV": {"HSE06": 0.49}, "net_spin_μB": 0, "structure": "One N lies 0.61 Å from a 3-fold site of O, with 1 O at 1.49 Å, 1 Si at 1.72 Å and 2 Hf at 2.28 to 2.30 Å. One H lies between the sites, with 1 O at 1.00 Å. Those two atoms are 2.70 Å apart. Of the host's other atoms, these have drawn apart: O–Hf from 2.26 to 3.12 Å."}}, {"method": "HSE06", "charge": 1, "stable_for_fermi_levels_eV": null, "net_spin_μB": 1, "structure": "One N lies 0.42 Å from a 3-fold site of O, with 1 H at 1.03 Å, 1 Si at 1.75 Å and 2 Hf at 2.23 to 2.69 Å. One H lies between the sites, with 1 N at 1.03 Å, 2 O at 1.92 to 2.29 Å and 1 Si at 2.22 Å. Those two atoms are 1.03 Å apart. Its largest moments, in μB, are 0.72 on N.", "energy_eV": {"HSE06": 167.026}, "of_which_Kumagai_Oba_correction_eV": 0.15}, {"method": "HSE06", "charge": 0, "stable_for_fermi_levels_eV": [1.17, 6.03], "net_spin_μB": 0, "structure": "One H lies between the sites, with 1 N at 1.02 Å, 1 Si at 2.12 Å, 4 O at 2.12 to 2.47 Å and 1 Hf at 2.40 Å. One N lies on a 3-fold site of O, with 1 H at 1.02 Å, 1 Si at 1.70 Å and 2 Hf at 2.18 to 2.29 Å. Those two atoms are 1.02 Å apart.", "energy_eV": {"HSE06": 168.166}, "of_which_Kumagai_Oba_correction_eV": 0, "nearest_atoms": ["H -0.06 -0.51 -0.02", "N 0.06 0.51 0.02", "Si 1.34 0.70 -1.07", "O 0.08 -2.54 -0.61", "Hf -2.06 0.73 0.48", "O 1.33 -1.41 1.55", "Hf 1.28 0.69 1.95", "O -2.02 -1.38 0.87", "O -2.06 -0.53 -1.46", "O 2.54 0.73 0.02", "O -0.81 0.70 2.39", "Si 1.31 -2.61 0.46", "O 1.38 -0.52 -2.16", "O 1.31 1.92 -2.13", "O -2.03 1.91 -1.45", "O 1.27 2.76 1.52"]}, {"method": "HSE06", "charge": -1, "stable_for_fermi_levels_eV": null, "net_spin_μB": 1, "structure": "One H lies between the sites, with 1 N at 1.03 Å, 4 O at 2.11 to 2.44 Å, 1 Si at 2.13 Å and 1 Hf at 2.39 Å. One N lies on a 3-fold site of O, with 1 H at 1.03 Å, 1 Si at 1.69 Å and 2 Hf at 2.18 to 2.28 Å. Those two atoms are 1.03 Å apart. Its largest moments, in μB, are 0.62 on Hf.", "energy_eV": {"HSE06": 175.353}, "of_which_Kumagai_Oba_correction_eV": 0.114}, {"method": "HSE06", "charge": -2, "stable_for_fermi_levels_eV": [6.03, 7.24], "net_spin_μB": 0, "structure": "One H lies between the sites, with 2 Si at 1.53 to 1.74 Å. One N lies on a 3-fold site of O, with 1 Si at 1.66 Å and 2 Hf at 2.00 to 2.14 Å. Those two atoms are 2.32 Å apart.", "energy_eV": {"HSE06": 180.23}, "of_which_Kumagai_Oba_correction_eV": 0.49, "nearest_atoms": ["H -0.72 -0.89 0.20", "N 0.72 0.89 -0.20", "Si -0.55 -2.25 -0.48", "Si -0.52 0.70 0.90", "Hf 2.68 0.83 -0.57", "O -0.53 -0.38 2.18", "O -0.51 -1.26 -1.82", "O -1.77 -2.71 0.58", "Hf -0.45 0.85 -1.99", "O -1.80 0.97 -0.10", "O 0.72 -2.56 0.56", "O 1.58 0.84 -2.54", "Hf -0.52 -2.48 2.45", "O -0.54 1.98 2.03", "O -0.55 2.96 -1.68", "O 2.82 2.06 1.38", "O 2.79 -0.40 1.38"], "next_state_found": {"method": "HSE06", "higher_by_eV": {"HSE06": 0.04}, "net_spin_μB": 0, "structure": "One H lies between the sites, with 2 Si at 1.53 to 1.73 Å. One N lies on a 3-fold site of O, with 1 Si at 1.70 Å and 2 Hf at 2.01 to 2.14 Å. Those two atoms are 3.40 Å apart."}}, {"method": "HSE06", "charge": -3, "stable_for_fermi_levels_eV": null, "net_spin_μB": 1, "structure": "One H lies between the sites, with 1 Si at 1.60 Å. One N lies on a 3-fold site of O, with 1 Si at 1.65 Å and 2 Hf at 2.03 to 2.12 Å. Those two atoms are 2.28 Å apart. Of the host's other atoms, these have drawn together: Hf–Si from 3.61 to 2.89 Å. Its largest moments, in μB, are 0.37 on Hf, 0.12 on H and 0.10 on Hf.", "energy_eV": {"HSE06": 187.851}, "of_which_Kumagai_Oba_correction_eV": 1.065}], "search": {"charges_tried": [-4, -3, -2, -1, 0, 1, 2, 3, 4, 5, 6, 7, 8], "r2SCAN_relaxations_in_the_small_cell": 802, "r2SCAN_relaxations_in_the_main_cell": 81, "HSE06_relaxations": 51}, "host_crystal": {"lattice": "relaxed in r²SCAN", "primitive_cell_Å": ["3.2908 3.2908 2.9857", "-3.2908 -3.2908 2.9857", "3.2908 -3.2908 -2.9857"], "atoms_Å": ["Hf 0.0000 -1.6454 0.7464", "Hf 3.2908 -1.6454 2.2393", "Si 3.2908 -1.6454 -0.7464", "Si 0.0000 -1.6454 3.7321", "O 3.2908 -2.8605 -1.8219", "O 0.0000 -0.4302 4.8076", "O 1.2151 -1.6454 2.6566", "O 2.0756 -1.6454 0.3291", "O 0.0000 -3.7210 1.1637", "O 3.2908 0.4302 1.8219", "O -1.2151 -1.6454 2.6566", "O 4.5059 -1.6454 0.3291"], "static_permittivity_in_r2SCAN_xx_yy_zz": [11.6, 11.6, 11.6], "supercells": {"small": {"atoms": 96, "nearest_image_Å": 11.1}, "main": {"atoms": 180, "nearest_image_Å": 13.7, "matrix": [[3, 1, 1], [-1, 0, 2], [-2, -3, -2]], "k_point": [0.23, -0.23, 0.25]}, "large": {"atoms": 360, "nearest_image_Å": 15.9}}}, "notes_on_the_results": {"notes_with_values_in_HSE06_unless_they_name_another_method": ["N_O–H_i(+6) has a charge correction of 4.5 eV, so its energy is less sure.", "N_O–H_i(+6) fits a point charge poorly, so its correction may be off by 0.3 eV, by a rough estimate.", "N_O–H_i(-2) was, in r²SCAN, 0.27 eV lower with its parts further apart, which isn't counted.", "N_O–H_i(-2) was, in HSE06, 0.27 eV lower with its parts further apart, which isn't counted.", "N_O–H_i(-4) has a state in which atoms of the host have left their sites to take the further electrons, which isn't counted. It would lie under the more positive charges for a Fermi level above 6.98 eV.", "N_O–H_i(+4) has a state in which atoms of the host have joined or left their sites, which isn't counted, whether the host or a guest holds the further holes. It would lie under the less positive charges for a Fermi level below 1.00 eV.", "N_O–H_i(+5) has a state in which atoms of the host have joined or left their sites, which isn't counted, whether the host or a guest holds the further holes. It would lie under the less positive charges for a Fermi level below 1.01 eV.", "N_O–H_i(+6) has a state in which atoms of the host have joined or left their sites, which isn't counted, whether the host or a guest holds the further holes. It would lie under the less positive charges for a Fermi level below 0.78 eV. The state that is given lies 0.68 eV above it.", "N_O–H_i(+7) has a state in which atoms of the host have joined or left their sites, which isn't counted, whether the host or a guest holds the further holes. It would lie under the less positive charges for a Fermi level below 0.39 eV.", "N_O(+5) has a charge correction of 3.1 eV, so its energy is less sure.", "N_O(+5) fits a point charge poorly, so its correction may be off by 0.2 eV, by a rough estimate.", "N_O(+1) has another spin within 0.1 eV, so its spin is undecided.", "As the cell gives it, N_O would also take the charge -3 within 0.3 eV of the conduction band. That isn't counted, as those electrons may be the host's own, and so may those of any level as near to that band.", "N_O(+3) has a state in which atoms of the host have joined or left their sites, which isn't counted, whether the host or a guest holds the further holes. It would lie under the less positive charges for a Fermi level below 1.42 eV.", "N_O(+4) has a state in which atoms of the host have joined or left their sites, which isn't counted, whether the host or a guest holds the further holes. It would lie under the less positive charges for a Fermi level below 1.50 eV.", "N_O(+5) has a state in which atoms of the host have joined or left their sites, which isn't counted, whether the host or a guest holds the further holes. It would lie under the less positive charges for a Fermi level below 1.27 eV. The state that is given lies 1.14 eV above it.", "H_i(-3) has a state in which atoms of the host have left their sites to take the further electrons, which isn't counted. It would lie under the more positive charges for a Fermi level above 6.92 eV."]}, "run_times": ["search of many r²SCAN relaxations, four at a time, in the small cell, 16 runs (96 to 97 atoms): 1,377 to 3,885 s each on 16 vCPUs (AMD EPYC).", "r²SCAN relaxation, in the main cell, 82 runs: 76 to 977 s each on 8 vCPUs (AMD EPYC, Intel Xeon).", "HSE06 band edges, in the primitive cell (12 atoms): 20 s on 32 vCPUs (AMD EPYC).", "r²SCAN band edges, in the primitive cell, 2 runs (12 atoms): 6 to 15 s each on 32 vCPUs (AMD EPYC).", "HSE06 relaxation, in the main cell, 52 runs: 7 to 41 s each on one H100.", "r²SCAN relaxation, in the large cell, 6 runs: 5 to 13 s each on one H100.", "PBE0 relaxation, in the main cell, 6 runs: 7 to 11 s each on one H100.", "PBE0 band edges, in the primitive cell (12 atoms): 15 s on 32 vCPUs (AMD EPYC)."]}